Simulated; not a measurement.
{"formula": "Pt9CuGa2", "space_group": "P4/mmm", "property": "orbital make-up of the electronic states", "method": {"name": "r²SCAN, with Löwdin's projections of the states", "program": "our DFT code", "known_error": "In our tests on 61 crystals, our DFT code and VASP agreed within 0.05 eV on a centre and 1 point on a share nine times in ten, but another choice of orbitals often changes a share by 10 to 60% of itself, and typically moves a centre by 0.1 eV, or by 0.3 for an early metal's d and 0.7 for a metal's p."}, "notes": ["Our DFT code projects the states on free atoms' orbitals, made orthogonal by Löwdin's method, and our own script averages over energy, so counts and shares are approximate.", "A shell's centre is the mean energy of the middle 80% of its filled states, over all its element's atoms, and its marks are the means around their 10% and 90% points. Its count includes its share of the bonds, so a formally empty shell has one too.", "Energies are from the Fermi level, and states are counted down to −12 eV, or −17 for Ga 4s and Ga 4p. A shell may have gaps between its marks, so its centre is a mean and needn't be a level. Weight in a distant band can pull a mark far out, and the centre too.", "Densities of states are of both spins, and are converged to about 5%, except beside narrow peaks and in dips. Those at the Fermi level are averaged over about 0.1 eV, so beside a steep edge they take in its tail.", "The rest of the states lies in shells that aren't named, such as most elements' outer s, or in no orbital, as between the atoms. Most metals' empty p shells aren't projected on, so their neighbours' counts and shares take in part of that weight.", "These states are calculated without spin–orbit coupling, which would split Pt 5d."], "structure": {"cell": {"a": 3.892, "c": 11.699}, "sites": [["Pt", "1a", 0, 0, 0], ["Pt", "2e", 0, 0.5, 0.5], ["Pt", "2g", 0, 0, 0.3331], ["Pt", "4i", 0, 0.5, 0.1651], ["Cu", "1c", 0.5, 0.5, 0], ["Ga", "2h", 0.5, 0.5, 0.3297]], "relaxed_in": "r²SCAN", "starting_structure": "a calculated one from the Alexandria database"}, "values": {"filled_shells": {"Pt 5d": {"electrons_per_atom": 8.9, "centre_eV": -3.46, "lower_mark_eV": -6.0, "upper_mark_eV": -1.0}, "Cu 3d": {"electrons_per_atom": 9.7, "centre_eV": -2.21, "lower_mark_eV": -4.0, "upper_mark_eV": -0.9}, "Ga 4s": {"electrons_per_atom": 1.2, "centre_eV": -7.12, "lower_mark_eV": -9.9, "upper_mark_eV": -0.7}, "Ga 4p": {"electrons_per_atom": 2.1, "centre_eV": -5.03, "lower_mark_eV": -7.9, "upper_mark_eV": -1.8}}, "states_at_the_fermi_level_per_eV_per_atom": 0.91, "mean_states_per_eV_per_atom_in_ranges_from_the_fermi_level": {"−1.5 to 0 eV": 1.06, "−0.3 to 0 eV": 0.85, "0 to 0.3 eV": 0.8, "0 to 1.5 eV": 0.32}, "shares_at_the_fermi_level_percent": {"Pt 5d": 77, "Cu 3d": 5, "Ga 4s": 4, "Ga 4p": 2, "the rest": 12}, "states_at_the_fermi_level_per_eV_per_atom_of_its_element": {"Pt 5d": 0.93, "Cu 3d": 0.54, "Ga 4s": 0.2, "Ga 4p": 0.13}}, "ground_state": {"method": "r²SCAN", "program": "our DFT code", "energy_above_hull_meV_per_atom": 38, "magnetic_order": "none"}, "notes_on_the_results": {"notes": ["Within 1.5 eV of the Fermi level the density of states, per eV and atom and averaged over about 0.1 eV, is highest (1.52) at −1.15 eV. Within 1.5 eV of the Fermi level it is lowest (0.059) at +1.05 eV."]}, "run_times": {"this_property": ["Our DFT code, r²SCAN single point with density of states (12 atoms, 243 k-points, 1,734-point k-mesh for the density of states): 16 s on 16 vCPUs (AMD EPYC)."]}}